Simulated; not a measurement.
{"formula": "Y3In3HfSe8", "space_group": "R-3m", "property": "Bader charges", "method": {"name": "r²SCAN+rVV10, with Bader's analysis of the density", "program": "our DFT code", "known_error": "In our tests on over 100 crystals, our DFT code's and VASP's mean charges of an element differed by 0.01 e in the median, and by about 0.3 e at most, in perchlorates, where our DFT code's match a calculation with all the electrons."}, "notes": ["Sites are numbered by element in the order of the structure's list, and are given only where an element's atoms differ by 0.05 e or more.", "A Bader charge is not an oxidation state: in a salt it's usually smaller, and in an alloy it also counts how the atoms share the space.", "Our own script averages the atoms' charges, and gives any maximum of the density on a bond between two like atoms of a non-metal or metalloid to those atoms.", "The values leave out spin–orbit coupling."], "caution": "The crystal's structure or ground state is in some doubt; see the notes after the results.", "structure": {"cell": {"a": 8.061, "c": 23.005}, "sites": [["Y", "9d", 0.5, 0, 0.5], ["In", "9e", 0.5, 0, 0], ["Hf", "3b", 0, 0, 0.5], ["Se", "6c", 0, 0, 0.2371], ["Se", "18h", 0.1578, 0.8422, 0.5682]], "relaxed_in": "r²SCAN+rVV10", "starting_structure": "a calculated one from the Alexandria database"}, "values": {"mean_charges_e": {"Y": 1.93, "In": 0.68, "Hf": 2.1, "Se": -1.24}, "charges_of_unlike_sites_e": {"Se1": -1.29, "Se2": -1.23}, "mean_basin_volumes_Å3": {"Y": 15.1, "In": 28.8, "Hf": 13.6, "Se": 34.7}}, "ground_state": {"method": "r²SCAN+rVV10", "program": "our DFT code", "energy_above_hull_meV_per_atom": 38, "magnetic_order": "none"}, "notes_on_the_results": {"notes": ["The basins leave out 2% of the cell, where the density is under 0.001 electrons per bohr³.", "The remaining notes are on the crystal's structure and ground state.", "In r²SCAN+rVV10, a gap as narrow as this crystal's is often half the real one, or less."]}, "run_times": {"this_property": ["Our DFT code, r²SCAN+rVV10 single point with Bader charges (15 atoms, 108 k-points): 37 s on 4 vCPUs (AMD EPYC)."]}}